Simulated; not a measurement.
{"film": "CuAl", "face": "η₂-CuAl(001)", "precursor": "Cu(hfac)(cod)", "co_reactants": ["Al(CH3)3"], "abbreviations": {"cod": "1,5-cyclooctadiene, C8H12", "Hhfac": "hexafluoroacetylacetone (enol), C5H2O2F6", "hfac": "hexafluoroacetylacetonate, C5HO2F6"}, "about": "A calculated cycle of thermal atomic layer deposition (ALD), in growth on one face of the film itself, so it says nothing of nucleation on another material. Its values are calculated, and use a measurement only where they say so. The precursor and the process may never have been tried, and volatility wasn't calculated. * marks an adsorbed species, (g) a gas and (s) a solid. Formulas show which atoms are joined, and no multiple bonds.", "caveat": "In rev-vdW-DF2's tests of this slab with Cl, CO and an adatom, a finer k-mesh than the energies' moved an energy of adsorption by up to 0.02 eV (1.6%), a wider cell (where the site was the same) by 0.01 eV (1.1%), and more held layers by 0.05 eV (3.6%), where the percentages are of those energies' mean size. The film is taken to be this form of the crystal, though it may grow in another, or be amorphous.", "series": ["Thermal ALD on η₂-CuAl(001) with Al(CH3)3, in which the metal's precursor changes", "Thermal ALD on η₂-CuAl(001) from Cu(hfac)(cod), in which the co-reactant changes", "Thermal ALD from Cu(hfac)(cod) and Al(CH3)3, in which the film or its face changes"], "conditions": "Cu(hfac)(cod) at 10 Pa for 2 s, then Al(CH3)3 at 100 Pa for 10 s, each followed by 5 s in vacuum. Single Al(CH3)3 units are in equilibrium with larger molecules, which are taken to land as such units with no barrier.", "method": {"slab": "The slab was cut from the crystal at rev-vdW-DF2's lattice (a = 12.064, b = 4.085, c = 6.914 Å), and is 11.3 Å thick, with its lowest 70% of atoms held and Al and Cu outermost. That cell is monoclinic, with β = 124.9°. In rev-vdW-DF2 it had the lowest surface energy of 43 endings of 6 low-index faces that aren't polar, each in its smallest cell, at chemical potentials midway between those of the film's equilibria with its two neighbouring solids.", "dft": "Plane-wave PAW DFT in our DFT code. Each adsorbed fragment and each step was calculated alone on a slab about 11 to 14 Å wide. Learned potentials proposed poses and paths, and rev-vdW-DF2 gave the structures and the adsorbates' harmonic vibrations. r²SCAN+rVV10, optB88-vdW and RPBE are single points on those. optB88-vdW is close kin to rev-vdW-DF2, so their agreement shows little. RPBE has no dispersion, and can leave a molecule unbound on those structures, which acts as a false barrier to its landing, so its kinetics means little for bulky precursors.", "network": "The steps were listed by rule: the loss of each ligand, the scissions of small fragments, chosen transfers of H and of ligands, and the ways to volatile products. A step outside that list may be faster. A metal complex or silane that any of our cycles doses is taken only in the pose in which it lands, even where a step makes it on the face. Some have a form that is lower by 0.2 to about 2 eV, so such a step can be far too slow. A larger ligand breaks down only by the one or two routes that a rough search with the learned potential PET-MAD found easiest, and takes H in one order. That choice matters: for one Ru precursor, adding other cycles' carbon fragments cut the growth 7 to 600 times, and the precursor's own deposition thousands of times. The co-reactant by itself runs on all this cycle's steps, which depend on the precursor's ligands, so its own deposit, and whether growth counts as self-limited, can differ greatly between cycles on one face.", "rates": "Harmonic transition-state theory, on the adsorbates' own modes less a saddle's lowest, with those under 50 cm⁻¹ raised to that, and ideal gases with their full entropy. There's no tunnelling, and equivalent paths count once. Diffusion and a molecule's landing in its adsorbed state are assumed to have no barrier. An atom joins or leaves a solid, with no barrier, as a bare adatom. On a flat face a lone one usually lies well above the solid, so the last ligand may leave more easily at a real step or island. A metal atom can also do so with one of the face's O, as at a kink, and in a further run with one halogen. Either can give etching, which may or may not be real. Where DFT's layers of a compound film's own elements, or of Al or Zn, gather into islands, atoms also pass straight between those and the solids, which can speed etching as well as growth, though a step's values are a lone adatom's. Other atoms first have to leave theirs.", "simulation": "Our own mean-field rate equations, with 15 sites a nm² and nothing fitted to measurements, ran from the clean face for up to 100 cycles. Residues can go on building up for thousands, so even a growth that isn't marked as still changing may later fall, or stop. By-products never return, one with a metal, Si or B but no C or H leaves no faster than its vapour pressure in that functional allows (where it isn't also a reactant, and the calculated solids and 100 Pa of O2 can make it up; RPBE's is often many powers of ten above the others', and can give false etching), and the face keeps its structure. In a cycle, residues stay on top and block the face, and a solid that their chemical potentials favour is only noted. The precursor was also run by itself, on the steps that all its cycles on this face share, and once more with its metal's carbides, nitrides, oxides and phosphides free to grow and one atomic layer of the film within reach. Any carbon of its own can also become graphite, with no barrier, in a third such run, and in no other. In those three its own O, and its N except on a nitride, are crowded as its other fragments are. No other solid has a surface of its own, so the model can miss the growth of an oxide that ends a real window. The cycles ended sooner only where they repeated exactly, or were very slow to integrate. Any others are marked as still changing if their deposit varied by over 5% plus 0.005 atoms a nm² in the last 30, unless they swing. A swing's mean can depend on the time steps. The metal and each calculated compound of the film's two elements can grow, with no barrier to nucleation or to mixing, though a bare metal atom reaches a compound only through its pure solid, and one atomic layer of the earlier film can react in each cycle, or in the whole of a reactant's run by itself. Many windows rest on that depth. Bare foreign adatoms that are under 1e-20 a site name no solid, unless the face also holds islands of them, or bare carbon chains.", "crowding": "A fragment's binding weakens as in DFT's layers of it, or of one with the same two or more atoms other than H, and steeply beyond the densest, which a small cell can make too sharp for a large ligand. Any other, and NH3, is raised by the layer's spreading pressure times its van der Waals footprint, and if it's volatile by at most its binding. Any attraction in DFT's layers is left out, unless single atoms gather into islands. A gas with a calculated vapour pressure counts as volatile above 1e-4 Pa, a sharp switch that can itself start or stop the growth. Only this cycle's own layers lend their curves, so another cycle on this face may crowd the same fragment differently. A molecule that may lie on top of the layer takes almost no room, so one that evaporates slowly can pile up past a layer. A metal complex's saddle is raised as its reactants are, and any other by the mean of its two sides. There are no hydrogen bonds between unlike species, so NH3 and H2O are hindered too much. In 5678 of our rev-vdW-DF2 calculations of a fragment or a saddle in a layer of another, made after this rule was chosen, the mean rise was 0.52 eV, and 0.80 eV by this rule, whose mean error was 0.50 eV (77% of the rises' mean size). 40% of those layers were of O, CO, Cl or F, and 75% on pure metals. A full layer can jam, since a step's products need their whole size in it, which can give a false lack of growth. Growth can be very sensitive to those sizes: making one residue 7% smaller cut one cycle's a hundredfold, and giving fragments that differ only in H their own sizes, in place of one, moved some onsets by over 200 K, in several functionals alike. The model also assumes that H crowds only H, that bare metal atoms crowd only each other, that a co-reactant's own O, N, halogen, Si, B, Al or Zn species crowd only each other (but for O beside a halide or oxide precursor), and that all the rest crowd each other. In DFT's layers those groups do crowd each other. The assumption stands in for a real layer's defects and for reactions on top of it, so the groups' amounts can add up to more than a real face holds. One further run has a single group. Where a layer was calculated in two cells, and its lone fragment binds more strongly in the wider one than in the narrower, that gain is left out, as is any smaller repulsion."}, "checks_against_measurements": ["This model missed our pass mark against published processes (70% of each outcome right, and temperatures within 50 K, better than guessing their median and 75% in order). So did an earlier version, whose cases guided its changes. It ran at its own doses, on flat faces, and is fitted to no case, but wasn't built blind to any. Growth counted, self-limited or not, at any temperature that the paper tried, unless one foreign solid stayed favoured. The figures are rev-vdW-DF2's. Its new cases are too few for a pass. Of 6 processes that grew the metal, it grew it in 3, but all of those are just old cases with one more dose. In 6 that grew an oxide or a nitride, it grew no metal, but nothing else either. For 7 precursors, its temperatures of decomposition were a mean 219 K from the published ones (42% of the absolute temperature; +162 K with its sign), or 120 K (23%; +40 K) if their carbon can become graphite, against 85 K for guessing their median. Many of the published ones are only upper bounds, and one is disputed. On the old cases, which are no test of the changes, it grew the metal in 19 of the 24 that did (RPBE in 4, and rev-vdW-DF2 in 2 if every adsorbate crowds every other), and wrongly in 3 of the 11 that didn't. It was off by 78 K (16%; +58 K) in 18 lowest reported temperatures of growth, against 47 K for guessing, and by 267 K (50%; +255 K) in 8 of decomposition, or 126 K (24%; +37 K) with graphite, against 86 K. Temperatures outside 50 to 650 °C count as those ends, and without graphite 9 of the 15 precursors didn't decompose below 650 °C. Most of the processes that grew the metal burn the ligands of Ru, Rh or Ir, and none confirms the model's growth from a chloride, or of a silicide or an aluminide.", "The model also missed our pass mark on published processes for Co, Cu, Ni, Pt, W and four nitrides, with no silicide or aluminide among them. They were listed beforehand, but the model was then changed after runs on closely related cycles, and a few weren't calculated. In rev-vdW-DF2 it grew the metal in 13 of 15 that did (7 if every adsorbate crowds every other, and 4 in RPBE), though two of those were only a Cu precursor's own decomposition. The count stayed at 13 until more of nitrogen's steps were added, which made it 14, but that came after these results had been seen, so the gain is no test. It grew the metal in just 2 of 12 more that had been set aside as poorer tests. It grew a conducting nitride in 2 of 10 that did, and only from 450 °C. Of 28 that gave an oxide, another nitride or nothing, it wrongly grew the conductor in 11 (4 with that crowding), and nothing in 14. With O₂ or O₃ as the only co-reactant, all 12 processes of Co, Cu, Ni and W really gave oxides, but it gave the metal in 7. It was off by a mean 122 K (23% of the absolute temperature; +89 K with its sign) in 11 lowest reported temperatures of growth, most of all on the nitrides, against 79 K for guessing their median. In 11 temperatures of decomposition, many only bounds and none on Cu or Ni, it was off by 264 K (51%; +264 K), or 135 K (26%; +84 K) with graphite, against 66 K. Those figures count as 650 °C the 2 that didn't grow below that, and the 7 that didn't decompose (1 with graphite).", "Against the tabulated enthalpies of 26 whole reactions of 12 precursors (halides, carbonyls and RuO₄), for each molecule of precursor, the mean absolute error was 1.57 eV (47% of the mean size) in rev-vdW-DF2, 1.59 (47%) in r²SCAN+rVV10, 1.94 (57%) in optB88-vdW and 1.76 (52%) in RPBE. Every one was too far uphill in every method, so the methods' spread doesn't show this error. VASP repeated three of them in all but RPBE, and was a further 0.05 to 0.36 eV uphill (2% to 13% of the error). In rev-vdW-DF2, 93 differences between them of over 0.3 eV (5.1 on average) were 15% off, and 95% had the right sign. So rev-vdW-DF2 missed our pass mark (0.5 eV and 15%). For 3 that burn two precursors' ligands, the mean absolute error was 5.53 eV (8.9% of the mean size) in rev-vdW-DF2, 4.46 (7.1%) in r²SCAN+rVV10, 5.67 (9.1%) in optB88-vdW and 4.88 (7.8%) in RPBE. So rev-vdW-DF2 missed our pass mark (the same).", "Against 15 barriers of small molecules on Ru, Rh, Ir and NiAl, derived from measurements (three are those of functionals that match molecular beams, one of them RPBE), the mean absolute error was 0.41 eV (46% of the mean size) in rev-vdW-DF2, 0.50 (55%) in r²SCAN+rVV10, 0.35 (39%) in optB88-vdW and 0.16 (18%) in RPBE. On average rev-vdW-DF2 put the 7 from the gas 0.56 eV (77%) too low, the 5 splittings on the surface 0.29 eV (31%) too low and the 3 recombinations 0.28 eV (22%) too high. In rev-vdW-DF2, 29 differences between them of over 0.2 eV (0.87 on average) were 58% off, and 86% had the right sign. So rev-vdW-DF2 missed our pass mark (0.2 eV and 25%, with differences under 50% off and 85% right in sign). RPBE met it. Trends between faces are barely tested. No measured case had a halogen, a precursor or a large ligand, or was on Mo or a silicide.", "Against 9 binding energies of H, O and small molecules on Ru, Rh and Ir, derived from measurements, the mean absolute error was 0.33 eV (29% of the mean size) in rev-vdW-DF2, 0.49 (43%) in r²SCAN+rVV10, 0.33 (29%) in optB88-vdW and 0.29 (25%) in RPBE. In rev-vdW-DF2, all of them were too strong. RPBE's error is mostly that of NH₃ and two alkanes, which it binds too weakly or not at all. In rev-vdW-DF2, 7 differences between them of over 0.2 eV (0.61 on average) were 25% off, and 100% had the right sign. So rev-vdW-DF2 missed our pass mark (0.2 eV and 25%, with differences under 50% off and 85% right in sign). Trends between faces are barely tested. No measured case had a halogen, a precursor or a large ligand, or was on Mo or a compound."], "this_network": {"fragments": 119, "steps": {"with a saddle": 149, "with no saddle on their lowest proposed path": 4, "with an estimated top": 4, "dropped, since a fragment of theirs falls apart by itself": 1}, "layers": 16}, "how_steps_are_given": "Each functional's list is the reaction energy and the barrier (electronic, in eV), and log10 of the rate constant per second at 200, 300 and 400 °C. All are for the bare face, and count from reactants that lie apart, so crowding changes them. A rate is the constant times each reactant's coverage, and a landing's is for one site at its dose's pressure. The bonds and the prefactor are rev-vdW-DF2's, and the prefactor goes with the electronic barrier at 300 °C. The lists of fastest steps rank only scissions, chosen transfers and desorption, and not additions or most other reverse steps, which may be faster.", "cycle": {"simulation": "rev-vdW-DF2's at 400 °C", "outcome": "the cycles deposit an excess of the co-reactant's metal, with solid C favoured; the co-reactant by itself, from the clean face, goes on depositing its own metal", "route": "A closed route for one unit of film, which doesn't run at any useful rate. It's pieced together from the commonest steps in any of that simulation's cycles, with a preference for taking up a co-reactant and for ordinary by-products.", "net": {"reaction": "Cu(hfac)(cod)(g) + 2 Al(CH3)3(g) → CuAl(s) + Al(hfac)(CH3)2(g) + 1/2 cod(g) + 1/2 cyclo[CHCHCHCHCHCHCHCH](g) + 1/2 C2H4(g) + 3 CH4(g)", "electronic energy, and free energy at 200, 300 and 400 °C with each gas at 1 bar, in eV": {"rev-vdW-DF2": [-2.69, -3.96, -4.21, -4.45], "r²SCAN+rVV10": [-2.73, -4.0, -4.25, -4.49], "optB88-vdW": [-2.55, -3.82, -4.07, -4.31], "RPBE": [-2.87, -4.14, -4.39, -4.63]}, "agreement": "The functionals agree on the sign at 300 °C, where they differ by up to 0.32 eV, or 8% of its mean size.", "by_other_methods": {"about": "Enthalpy at 298 K, partly from measurement. The gases and the solid's free atoms are in each method, in Gaussians, with rev-vdW-DF2's vibrations. The atoms condense by their elements' measured enthalpies of sublimation (CRC Handbook, 2000), and a compound forms from its elements in rev-vdW-DF2. It has no spin–orbit coupling, whose lowering of a heavy atom would put deposition further downhill. No rate or simulation uses it. Against the tabulated enthalpies of 12 reductions of gaseous halides and oxides by H₂, the mean absolute error was 0.46 eV (20% of the mean size) in ωB97M-V, 0.55 (23%) in ωB97M(2) and 0.35 (15%) in CCSD(T). So ωB97M-V missed our pass mark (0.5 eV and 15%). On the 26 reactions by which the slabs' methods were checked, the mean absolute error was 0.72 eV (21% of the mean size) in ωB97M-V, 0.85 (25%) in ωB97M(2) and 0.32 (9.4%) in CCSD(T). On the 3 that burn ligands, the mean absolute error was 1.68 eV (2.7% of the mean size) in ωB97M-V, 1.68 (2.7%) in ωB97M(2) and 0.32 (2.1%) in CCSD(T) (on the 1 that gave a value). No scored case had Rh or Ir.", "enthalpy_at_25_°C_eV": {"ωB97M-V": -2.49, "ωB97M(2)": -2.16}}}, "doses": [{"dose": "Cu(hfac)(cod)", "sum": "Al(s) + Cu(hfac)(cod)(g) + Al* + 1/2 CCCHC(C)O* → CuAl(s) + Al(hfac)* + 1/2 cod(g) + 1/2 cyclo[CHCHCHCHCHCHCHCH](g) + 1/2 C2H4(g) + 1/2 CHCC* + 1/2 O*", "steps": [{"step": "Cu(hfac)(cod)(g) → Cu(hfac)(cod)*", "rev-vdW-DF2": [-3.26, 0.0, 3.6, 3.6, 3.5], "r²SCAN+rVV10": [-3.56, 0.0, 3.6, 3.6, 3.5], "optB88-vdW": [-3.63, 0.0, 3.6, 3.6, 3.5], "RPBE": [-1.13, 0.0, 3.6, 3.6, 3.5]}, {"step": "Cu(hfac)(cod)* → Cu(cod)* + hfac*", "note": "Its lowest proposed path had no saddle. Any further barrier is the height of a pose on that path over the lowest one.", "rev-vdW-DF2": [-0.78, 0.0, 13.0, 13.1, 13.1], "r²SCAN+rVV10": [-0.73, 0.0, 13.0, 13.1, 13.1], "optB88-vdW": [-0.65, 0.0, 13.0, 13.1, 13.1], "RPBE": [-0.47, 0.35, 9.1, 9.7, 10.2], "log10_prefactor": 13.1}, {"step": "Cu(cod)* → Cu* + cod*", "times": "1/2", "rev-vdW-DF2": [0.15, 0.94, 3.1, 4.9, 6.1], "r²SCAN+rVV10": [0.62, 1.47, -2.5, 0.2, 2.2], "optB88-vdW": [-0.08, 0.7, 5.7, 7.0, 7.9], "RPBE": [-0.13, 0.56, 7.2, 8.2, 8.9], "bonds_at_the_saddle": "Cu–C 4.13 Å", "log10_prefactor": 13.2}, {"step": "Cu(cod)* → Cu(cyclo[CH2CH2CHCHCH2CHCHCH])* + H*", "times": "1/2", "rev-vdW-DF2": [0.27, 1.1, 3.0, 4.8, 6.1], "r²SCAN+rVV10": [0.5, 1.27, 1.2, 3.3, 4.8], "optB88-vdW": [0.08, 1.03, 3.7, 5.4, 6.6], "RPBE": [0.35, 1.06, 3.4, 5.2, 6.4], "bonds_at_the_saddle": "C–H 1.47 Å", "log10_prefactor": 14.5}, {"step": "Cu(cyclo[CH2CH2CHCHCH2CHCHCH])* → Cu* + cyclo[CH2CH2CHCHCH2CHCHCH]*", "times": "1/2", "rev-vdW-DF2": [0.12, 0.44, 8.0, 8.8, 9.4], "r²SCAN+rVV10": [0.42, 0.6, 6.3, 7.4, 8.2], "optB88-vdW": [0.02, 0.39, 8.5, 9.2, 9.7], "RPBE": [0.08, 0.38, 8.6, 9.3, 9.8], "bonds_at_the_saddle": "Cu–C 2.22 Å", "log10_prefactor": 12.7}, {"step": "cod* → cod(g)", "times": "1/2", "rev-vdW-DF2": [1.38, 1.38, 3.5, 6.0, 7.8], "r²SCAN+rVV10": [1.35, 1.35, 3.8, 6.3, 8.0], "optB88-vdW": [1.53, 1.53, 1.9, 4.7, 6.6], "RPBE": [0.26, 0.26, 13.0, 13.1, 13.1], "log10_prefactor": 18.1}, {"step": "cyclo[CH2CH2CHCHCH2CHCHCH]* → cyclo[CH2CH2CHCHCHCHCHCH]* + H*", "times": "1/2", "rev-vdW-DF2": [-0.08, 0.89, 5.4, 6.8, 7.9], "r²SCAN+rVV10": [-0.09, 0.84, 5.9, 7.3, 8.2], "optB88-vdW": [-0.12, 0.97, 4.5, 6.1, 7.3], "RPBE": [-0.17, 0.89, 5.3, 6.7, 7.8], "bonds_at_the_saddle": "C–H 1.54 Å", "log10_prefactor": 14.6}, {"step": "cyclo[CH2CH2CHCHCHCHCHCH]* → cyclo[CH2CHCHCHCHCHCHCH]* + H*", "times": "1/2", "rev-vdW-DF2": [0.4, 1.21, 2.0, 4.0, 5.3], "r²SCAN+rVV10": [0.48, 1.29, 1.2, 3.3, 4.8], "optB88-vdW": [1.29, 1.1, 3.2, 4.7], "RPBE": [0.54, 1.42, -0.2, 2.1, 3.7], "bonds_at_the_saddle": "C–H 1.76 Å", "log10_prefactor": 14.6}, {"step": "cyclo[CH2CHCHCHCHCHCHCH]* → cyclo[CHCHCHCHCHCHCHCH]* + H*", "times": "1/2", "rev-vdW-DF2": [-0.14, 0.9, 5.6, 7.0, 8.1], "r²SCAN+rVV10": [-0.14, 0.94, 5.2, 6.7, 7.8], "optB88-vdW": [-0.17, 0.97, 4.8, 6.4, 7.5], "RPBE": [-0.15, 0.84, 6.2, 7.6, 8.5], "bonds_at_the_saddle": "C–H 1.57 Å", "log10_prefactor": 15.0}, {"step": "cyclo[CHCHCHCHCHCHCHCH]* → cyclo[CHCHCHCHCHCHCHCH](g)", "times": "1/2", "rev-vdW-DF2": [2.53, 2.53, -8.2, -3.7, -0.5], "r²SCAN+rVV10": [2.72, 2.72, -10.2, -5.3, -1.9], "optB88-vdW": [2.59, 2.59, -8.8, -4.2, -1.0], "RPBE": [1.18, 1.18, 6.2, 8.2, 9.6], "log10_prefactor": 18.6}, {"step": "CCCHC(C)O* → CHCC* + CCO*", "times": "1/2", "rev-vdW-DF2": [0.82, 1.5, -1.4, 1.3, 3.3], "r²SCAN+rVV10": [0.83, 1.46, -1.0, 1.6, 3.5], "optB88-vdW": [0.73, 1.5, -1.4, 1.4, 3.3], "RPBE": [0.56, 1.14, 2.5, 4.5, 6.0], "bonds_at_the_saddle": "C–C 2.09 Å", "log10_prefactor": 14.5}, {"step": "CCO* → C2* + O*", "times": "1/2", "rev-vdW-DF2": [-0.35, 0.79, 4.6, 6.0, 7.0], "r²SCAN+rVV10": [-0.41, 0.9, 3.5, 5.1, 6.2], "optB88-vdW": [-0.48, 0.73, 5.3, 6.5, 7.4], "RPBE": [-0.19, 1.17, 0.6, 2.7, 4.1], "bonds_at_the_saddle": "C–O 1.77 Å", "log10_prefactor": 13.0}, {"step": "C2* + H* → CHC*", "times": "1/2", "rev-vdW-DF2": [-0.29, 0.59, 6.5, 7.6, 8.3], "r²SCAN+rVV10": [-0.19, 0.69, 5.5, 6.8, 7.6], "optB88-vdW": [-0.25, 0.66, 5.8, 7.0, 7.9], "RPBE": [-0.43, 0.7, 5.4, 6.6, 7.5], "bonds_at_the_saddle": "C–H 1.77 Å", "log10_prefactor": 12.8}, {"step": "CHC* + H* → CH2C*", "times": "1/2", "rev-vdW-DF2": [-0.54, 0.53, 7.0, 7.9, 8.6], "r²SCAN+rVV10": [-0.46, 0.59, 6.4, 7.4, 8.1], "optB88-vdW": [-0.5, 0.59, 6.3, 7.4, 8.1], "RPBE": [-0.63, 0.58, 6.5, 7.5, 8.2], "bonds_at_the_saddle": "C–H 1.54 Å", "log10_prefactor": 12.6}, {"step": "CH2C* + H* → CH2CH*", "times": "1/2", "rev-vdW-DF2": [-0.62, 0.83, 3.9, 5.4, 6.4], "r²SCAN+rVV10": [-0.68, 0.68, 5.5, 6.7, 7.5], "optB88-vdW": [-0.55, 0.97, 2.4, 4.1, 5.4], "RPBE": [-0.5, 1.1, 1.0, 3.0, 4.4], "bonds_at_the_saddle": "C–H 1.89 Å", "log10_prefactor": 12.6}, {"step": "CH2CH* + H* → C2H4*", "times": "1/2", "rev-vdW-DF2": [-0.82, 0.51, 7.8, 8.8, 9.5], "r²SCAN+rVV10": [-1.0, 0.4, 9.0, 9.8, 10.3], "optB88-vdW": [-0.73, 0.59, 6.9, 8.1, 8.8], "RPBE": [-0.92, 0.5, 8.0, 8.9, 9.5], "bonds_at_the_saddle": "C–H 1.92 Å", "log10_prefactor": 13.3}, {"step": "C2H4* → C2H4(g)", "times": "1/2", "rev-vdW-DF2": [1.38, 1.38, 2.6, 5.0, 6.7], "r²SCAN+rVV10": [1.38, 1.38, 2.6, 5.1, 6.8], "optB88-vdW": [1.48, 1.48, 1.5, 4.2, 6.0], "RPBE": [0.81, 0.81, 8.6, 10.0, 11.0], "log10_prefactor": 17.2}, {"step": "Al(s) → Al*", "reaction_energy_eV": {"rev-vdW-DF2": 0.15, "r²SCAN+rVV10": 0.38, "optB88-vdW": 0.03, "RPBE": 0.23}}, {"step": "Al* + hfac* → Al(hfac)*", "rev-vdW-DF2": [-0.4, 2.2, 4.1, 5.4], "r²SCAN+rVV10": [-0.58, 1.03, 2.1, 4.0, 5.3], "optB88-vdW": [-0.32, 1.1, 1.4, 3.4, 4.8], "RPBE": [-0.17, 1.23, 0.0, 2.2, 3.8], "bonds_at_the_saddle": "Al–O 3.64 Å", "log10_prefactor": 13.1}, {"step": "Cu* → Cu(s)", "reaction_energy_eV": {"rev-vdW-DF2": -0.56, "r²SCAN+rVV10": -0.84, "optB88-vdW": -0.5, "RPBE": -0.47}}, {"step": "4 Cu(s) + Al* → Cu4Al(s)", "times": "1/4", "reaction_energy_eV": {"rev-vdW-DF2": -0.73, "r²SCAN+rVV10": -0.99, "optB88-vdW": -0.61, "RPBE": -0.83}}, {"step": "1/3 Cu4Al(s) + Al* → 4/3 CuAl(s)", "times": "3/4", "reaction_energy_eV": {"rev-vdW-DF2": -0.55, "r²SCAN+rVV10": -0.81, "optB88-vdW": -0.44, "RPBE": -0.59}}]}, {"dose": "Al(CH3)3", "sum": "Al(hfac)* + 2 Al(CH3)3(g) + 1/2 CHCC* + 1/2 O* → Al(s) + Al(hfac)(CH3)2(g) + Al* + 1/2 CCCHC(C)O* + 3 CH4(g)", "steps": [{"step": "Al(CH3)3(g) → Al(CH3)3*", "times": "2", "rev-vdW-DF2": [-1.25, 0.0, 5.0, 4.9, 4.9], "r²SCAN+rVV10": [-1.51, 0.0, 5.0, 4.9, 4.9], "optB88-vdW": [-1.26, 0.0, 5.0, 4.9, 4.9], "RPBE": [-0.37, 0.0, 2.8, 2.4, 2.1]}, {"step": "Al(CH3)3* → Al(CH3)2* + CH3*", "times": "2", "rev-vdW-DF2": [-0.28, 0.05, 12.3, 12.4, 12.4], "r²SCAN+rVV10": [-0.12, 0.11, 11.6, 11.9, 12.0], "optB88-vdW": [-0.32, 0.03, 12.5, 12.6, 12.6], "RPBE": [-0.28, 0.04, 12.4, 12.5, 12.6], "bonds_at_the_saddle": "Al–C 2.78 Å", "log10_prefactor": 12.8}, {"step": "Al(CH3)2* → Al(CH3)* + CH3*", "times": "2", "rev-vdW-DF2": [-0.18, 0.36, 9.6, 10.2, 10.7], "r²SCAN+rVV10": [0.06, 0.47, 8.4, 9.3, 9.9], "optB88-vdW": [-0.29, 0.32, 10.1, 10.7, 11.1], "RPBE": [-0.4, 0.3, 10.3, 10.8, 11.3], "bonds_at_the_saddle": "Al–C 3.56 Å", "log10_prefactor": 13.5}, {"step": "Al(hfac)* + CH3* → Al(hfac)(CH3)*", "rev-vdW-DF2": [-0.64, 0.62, 5.7, 6.8, 7.6], "r²SCAN+rVV10": [-0.86, 0.52, 6.7, 7.7, 8.4], "optB88-vdW": [-0.64, 0.64, 5.5, 6.6, 7.5], "RPBE": [-0.68, 0.42, 7.8, 8.6, 9.1], "bonds_at_the_saddle": "Al–C 2.78 Å", "log10_prefactor": 12.3}, {"step": "Al(hfac)(CH3)* + CH3* → Al(hfac)(CH3)2*", "rev-vdW-DF2": [0.59, 1.17, -0.4, 1.8, 3.3], "r²SCAN+rVV10": [0.55, 1.14, 0.0, 2.1, 3.5], "optB88-vdW": [0.59, 1.19, -0.6, 1.6, 3.1], "RPBE": [0.76, 1.33, -2.1, 0.4, 2.1], "bonds_at_the_saddle": "Al–C 2.48 Å", "log10_prefactor": 12.1}, {"step": "Al(hfac)(CH3)2* → Al(hfac)(CH3)2(g)", "rev-vdW-DF2": [2.78, 2.78, -9.0, -3.9, -0.4], "r²SCAN+rVV10": [3.05, 3.05, -11.9, -6.3, -2.4], "optB88-vdW": [3.06, 3.06, -12.1, -6.4, -2.5], "RPBE": [0.69, 0.69, 13.0, 13.1, 13.1], "log10_prefactor": 20.5}, {"step": "CH3* → CH2* + H*", "rev-vdW-DF2": [0.47, 1.75, -4.9, -2.0, 0.1], "r²SCAN+rVV10": [0.65, 1.89, -6.4, -3.1, -0.9], "optB88-vdW": [0.37, 1.79, -5.3, -2.3, -0.1], "RPBE": [0.61, 1.88, -6.2, -3.0, -0.8], "bonds_at_the_saddle": "C–H 1.62 Å", "log10_prefactor": 13.5}, {"step": "CH2* → CH* + H*", "rev-vdW-DF2": [0.48, 1.59, -2.5, 0.2, 2.2], "r²SCAN+rVV10": [0.37, 1.44, -0.9, 1.6, 3.3], "optB88-vdW": [0.49, 1.7, -3.6, -0.7, 1.4], "RPBE": [0.56, 1.73, -4.0, -1.0, 1.2], "bonds_at_the_saddle": "C–H 1.79 Å", "log10_prefactor": 14.2}, {"step": "CH* → C* + H*", "times": "1/2", "rev-vdW-DF2": [0.83, 1.92, -5.7, -2.4, 0.0], "r²SCAN+rVV10": [1.11, 2.23, -9.0, -5.0, -2.3], "optB88-vdW": [0.73, 1.89, -5.4, -2.1, 0.2], "RPBE": [0.84, 1.97, -6.2, -2.8, -0.3], "bonds_at_the_saddle": "C–H 1.81 Å", "log10_prefactor": 14.5}, {"step": "CH* + C* → CHC*", "times": "1/2", "rev-vdW-DF2": [-0.18, 1.57, -3.6, -0.7, 1.4], "r²SCAN+rVV10": [-0.22, 1.63, -4.2, -1.2, 1.0], "optB88-vdW": [-0.17, 1.63, -4.2, -1.1, 1.0], "RPBE": [-0.3, 1.63, -4.2, -1.2, 0.9], "bonds_at_the_saddle": "C–C 2.07 Å", "log10_prefactor": 13.1}, {"step": "CHC* → C2* + H*", "times": "1/2", "rev-vdW-DF2": [0.29, 0.88, 4.1, 5.5, 6.5], "r²SCAN+rVV10": [0.19, 0.87, 4.2, 5.6, 6.6], "optB88-vdW": [0.25, 0.91, 3.8, 5.3, 6.3], "RPBE": [0.43, 1.13, 1.4, 3.3, 4.6], "bonds_at_the_saddle": "C–H 1.77 Å", "log10_prefactor": 13.3}, {"step": "C2* + O* → CCO*", "times": "1/2", "rev-vdW-DF2": [0.35, 1.14, 0.4, 2.5, 3.9], "r²SCAN+rVV10": [0.41, 1.3, -1.4, 1.0, 2.7], "optB88-vdW": [0.48, 1.21, -0.4, 1.8, 3.4], "RPBE": [0.19, 1.36, -2.0, 0.5, 2.3], "bonds_at_the_saddle": "C–O 1.77 Å", "log10_prefactor": 12.5}, {"step": "CHCC* + CCO* → CCCHC(C)O*", "times": "1/2", "rev-vdW-DF2": [-0.82, 0.68, 6.1, 7.3, 8.2], "r²SCAN+rVV10": [-0.83, 0.64, 6.5, 7.6, 8.5], "optB88-vdW": [-0.73, 0.76, 5.1, 6.5, 7.5], "RPBE": [-0.56, 0.58, 7.1, 8.2, 8.9], "bonds_at_the_saddle": "C–C 2.09 Å", "log10_prefactor": 13.2}, {"step": "Al(CH3)* + H* → Al* + CH4*", "times": "3", "rev-vdW-DF2": [-0.07, 1.37, -1.8, 0.8, 2.5], "r²SCAN+rVV10": [-0.1, 1.28, -0.8, 1.6, 3.2], "optB88-vdW": [0.01, 1.5, -3.2, -0.4, 1.5], "RPBE": [-0.09, 1.44, -2.5, 0.1, 2.0], "bonds_at_the_saddle": "Al–C 2.23 Å, C–H 1.50 Å", "log10_prefactor": 12.8}, {"step": "Al* + CH3* → Al(CH3)*", "rev-vdW-DF2": [0.15, 0.54, 6.8, 7.8, 8.5], "r²SCAN+rVV10": [0.12, 0.55, 6.6, 7.7, 8.4], "optB88-vdW": [0.17, 0.56, 6.5, 7.6, 8.3], "RPBE": [-0.01, 0.62, 5.9, 7.0, 7.8], "bonds_at_the_saddle": "Al–C 3.16 Å", "log10_prefactor": 12.5}, {"step": "CH4* → CH4(g)", "times": "3", "rev-vdW-DF2": [0.13, 0.13, 11.1, 11.2, 11.2], "r²SCAN+rVV10": [0.14, 0.14, 11.0, 11.1, 11.1], "optB88-vdW": [0.17, 0.17, 10.8, 10.9, 10.9], "RPBE": [-0.05, 0.0, 13.0, 12.8, 12.6], "log10_prefactor": 12.3}, {"step": "Al* → Al(s)", "reaction_energy_eV": {"rev-vdW-DF2": -0.15, "r²SCAN+rVV10": -0.38, "optB88-vdW": -0.03, "RPBE": -0.23}}]}]}, "competing_reactions": {"fastest_steps_of_each_reactant_and_ligand": {"Cu(hfac)(cod)*": [{"step": "Cu(hfac)(cod)* → Cu(cod)* + hfac*", "values": "as above"}, {"step": "Cu(hfac)(cod)* → Cu(CF2C(O)CHC(CF3)O)(cod)* + F*, with no saddle by assumption", "note": "Many starts of Cu(hfac)(cod)* fell apart as they relaxed on the learned potential PET-MAD, so the simulation lets it split and rejoin with no saddle, beside any path that has one. DFT didn't test that.", "reaction_energy_eV": {"rev-vdW-DF2": -1.88, "r²SCAN+rVV10": -1.76, "optB88-vdW": -2.05, "RPBE": -1.58}}, {"step": "Cu(hfac)(cod)* → Cu(hfac)* + cod*", "rev-vdW-DF2": [-0.75, 0.47, 9.0, 9.8, 10.4], "r²SCAN+rVV10": [-0.55, 0.67, 6.8, 8.0, 8.9], "optB88-vdW": [-0.78, 0.43, 9.4, 10.1, 10.7], "RPBE": [-0.61, 0.52, 8.5, 9.4, 10.0], "bonds_at_the_saddle": "Cu–C 3.60 Å", "log10_prefactor": 14.0}, {"step": "Cu(hfac)(cod)* → Cu(hfac)(cod)(g)", "rev-vdW-DF2": [3.26, 3.26, -14.7, -8.7, -4.5], "r²SCAN+rVV10": [3.56, 3.56, -17.8, -11.3, -6.8], "optB88-vdW": [3.63, 3.63, -18.6, -11.9, -7.3], "RPBE": [1.13, 1.13, 8.1, 10.1, 11.4], "log10_prefactor": 20.0}], "Al(CH3)3*": [{"step": "Al(CH3)3* → Al(CH3)2* + CH3*", "values": "as above"}, {"step": "Al(CH3)3* → Al(CH3)3(g)", "rev-vdW-DF2": [1.25, 1.25, 5.7, 7.9, 9.4], "r²SCAN+rVV10": [1.51, 1.51, 2.9, 5.6, 7.4], "optB88-vdW": [1.26, 1.26, 5.6, 7.8, 9.3], "RPBE": [0.37, 0.37, 13.0, 13.1, 13.1], "log10_prefactor": 18.9}], "cod*": [{"step": "cod* → cod(g)", "values": "as above"}, {"step": "cod* → cyclo[CH2CH2CHCHCH2CHCHCH]* + H*", "rev-vdW-DF2": [0.24, 0.92, 4.1, 5.5, 6.5], "r²SCAN+rVV10": [0.3, 0.96, 3.6, 5.1, 6.2], "optB88-vdW": [0.18, 0.94, 3.8, 5.3, 6.3], "RPBE": [0.57, 1.26, 0.4, 2.5, 4.0], "bonds_at_the_saddle": "C–H 1.81 Å", "log10_prefactor": 13.6}], "hfac*": [{"step": "hfac* → CF2C(O)CHC(CF3)O* + F*", "rev-vdW-DF2": [-1.87, 0.01, 12.6, 12.6, 12.6], "r²SCAN+rVV10": [-1.89, 0.0, 12.9, 12.8, 12.8], "optB88-vdW": [-1.96, 0.0, 12.7, 12.7, 12.7], "RPBE": [-2.03, 0.06, 12.0, 12.1, 12.1], "bonds_at_the_saddle": "C–F 1.57 Å", "log10_prefactor": 12.6}, {"step": "hfac* → CF3C(O)CC(CF3)O* + H*", "rev-vdW-DF2": [0.68, 1.77, -3.5, -0.4, 1.7], "r²SCAN+rVV10": [0.75, 1.81, -3.9, -0.8, 1.4], "optB88-vdW": [0.67, 1.91, -4.9, -1.7, 0.6], "RPBE": [0.55, 1.67, -2.4, 0.5, 2.5], "bonds_at_the_saddle": "C–H 1.56 Å", "log10_prefactor": 15.1}], "CH3*": [{"step": "CH3* → CH2* + H*", "values": "as above"}, {"step": "CH3* → CH3(g)", "rev-vdW-DF2": [2.46, 2.46, -9.4, -5.0, -2.0], "r²SCAN+rVV10": [2.31, 2.31, -7.8, -3.7, -0.9], "optB88-vdW": [2.5, 2.5, -9.7, -5.3, -2.2], "RPBE": [2.09, 2.09, -5.4, -1.8, 0.8], "log10_prefactor": 16.6}]}, "the_precursor_alone": {"about": "One dose and purge of the precursor on the clean face at 400 °C, in rev-vdW-DF2's simulation.", "gases_given_off_less_taken_up_per_nm2": {"Cu(hfac)(cod)(g)": -1.1, "H2(g)": 0.86, "cod(g)": 0.52, "cyclo[CHCHCHCHCHCHCHCH](g)": 0.34, "cyclo[CH2CH2CHCHCHCHCHCH](g)": 0.19}, "left_on_each_nm2": {"F*": 6.3, "O*": 1.1, "CCCHC(C)O*": 1.0, "Al*": 0.78, "Cu*": 0.3}, "one_of_its_routes": "4/5 CuAl(s) + Cu(hfac)(cod)(g) → 1/5 Cu9Al4(s) + cod(g) + CCCHC(C)O* + 6 F* + O*", "steps": [{"step": "Cu(hfac)(cod)(g) → Cu(hfac)(cod)*", "values": "as above"}, {"step": "Cu(hfac)(cod)* → Cu(CF2C(O)CHC(CF3)O)(cod)* + F*, with no saddle by assumption", "values": "as above"}, {"step": "Cu(CF2C(O)CHC(CF3)O)(cod)* → Cu(cod)* + CF2C(O)CHC(CF3)O*", "rev-vdW-DF2": [-0.77, 10.4, 11.1, 11.6], "r²SCAN+rVV10": [-0.86, 0.35, 10.2, 10.9, 11.5], "optB88-vdW": [-0.56, 0.38, 9.9, 10.7, 11.2], "RPBE": [-0.91, 0.0, 13.0, 13.1, 13.1], "bonds_at_the_saddle": "Cu–O 2.77 Å", "log10_prefactor": 14.0}, {"step": "CF2C(O)CHC(CF3)O* → CF3C(O)CHC(CF)O* + F*", "note": "Its lowest proposed path had no saddle. Any further barrier is the height of a pose on that path over the lowest one.", "rev-vdW-DF2": [-1.8, 0.08, 12.2, 12.3, 12.4], "r²SCAN+rVV10": [-1.74, 0.1, 12.0, 12.1, 12.2], "optB88-vdW": [-1.96, 0.04, 12.5, 12.6, 12.6], "RPBE": [-1.72, 0.14, 11.5, 11.7, 11.9], "log10_prefactor": 13.0}, {"step": "CF3C(O)CHC(CF)O* → CF2C(O)CHC(CF)O* + F*", "rev-vdW-DF2": [-1.53, 0.24, 10.1, 10.5, 10.8], "r²SCAN+rVV10": [-1.55, 0.23, 10.2, 10.6, 10.9], "optB88-vdW": [-1.69, 0.21, 10.4, 10.7, 11.0], "RPBE": [-1.03, 0.4, 8.4, 9.2, 9.7], "bonds_at_the_saddle": "C–F 1.58 Å", "log10_prefactor": 12.6}, {"step": "Cu(cod)* → Cu* + cod*", "values": "as above"}, {"step": "cod* → cod(g)", "values": "as above"}, {"step": "CF2C(O)CHC(CF)O* → CC(O)CHC(CF2)O* + F*", "rev-vdW-DF2": [-2.48, 0.4, 8.9, 9.6, 10.2], "r²SCAN+rVV10": [-2.61, 0.4, 8.9, 9.6, 10.2], "optB88-vdW": [-2.48, 0.42, 8.6, 9.4, 10.0], "RPBE": [-2.77, 0.37, 9.2, 9.9, 10.4], "bonds_at_the_saddle": "C–F 1.72 Å", "log10_prefactor": 13.1}, {"step": "CC(O)CHC(CF2)O* → CC(O)CHC(CF)O* + F*", "rev-vdW-DF2": [-1.58, 0.18, 11.2, 11.5, 11.7], "r²SCAN+rVV10": [-1.69, 0.16, 11.5, 11.7, 11.9], "optB88-vdW": [-1.72, 0.12, 11.9, 12.1, 12.2], "RPBE": [-1.39, 0.28, 10.2, 10.7, 11.0], "bonds_at_the_saddle": "C–F 1.82 Å", "log10_prefactor": 13.1}, {"step": "CC(O)CHC(CF)O* → CC(O)CHC(C)O* + F*", "rev-vdW-DF2": [-2.13, 0.15, 12.2, 12.4, 12.6], "r²SCAN+rVV10": [-2.06, 0.29, 10.7, 11.2, 11.5], "optB88-vdW": [-2.17, 0.09, 12.8, 12.9, 13.0], "RPBE": [-2.11, 0.1, 12.8, 12.9, 13.0], "bonds_at_the_saddle": "C–F 1.93 Å", "log10_prefactor": 13.7}, {"step": "CC(O)CHC(C)O* → CCCHC(C)O* + O*", "rev-vdW-DF2": [-0.87, 0.96, 3.5, 5.2, 6.5], "r²SCAN+rVV10": [-0.66, 1.09, 2.1, 4.1, 5.5], "optB88-vdW": [-1.11, 0.77, 5.5, 6.9, 7.9], "RPBE": [-0.94, 0.9, 4.1, 5.8, 6.9], "bonds_at_the_saddle": "C–O 1.90 Å", "log10_prefactor": 13.7}, {"step": "Cu* → Cu(s)", "values": "as above"}, {"step": "9/5 CuAl(s) → 1/5 Cu9Al4(s) + Al*", "times": "4/9", "reaction_energy_eV": {"rev-vdW-DF2": 0.4, "r²SCAN+rVV10": 0.63, "optB88-vdW": 0.31, "RPBE": 0.45}}, {"step": "9/4 Cu(s) + Al* → 1/4 Cu9Al4(s)", "times": "4/9", "reaction_energy_eV": {"rev-vdW-DF2": -0.84, "r²SCAN+rVV10": -1.13, "optB88-vdW": -0.69, "RPBE": -0.91}}]}, "by_thermodynamics": {"about": "Each reactant's most favourable overall reaction by itself or with the film, whatever its rate, among the calculated solids and this network's gases, by rev-vdW-DF2's free energy at 300 °C.", "Cu(hfac)(cod)": {"reaction": "151/5 CuAl(s) + Cu(hfac)(cod)(g) → 52/15 Cu9Al4(s) + 2/3 Al2O3(s) + 13/4 Al4C3(s) + 2 AlF3(s) + 13/4 CH4(g)", "electronic energy, and free energy at 200, 300 and 400 °C with each gas at 1 bar, in eV": {"rev-vdW-DF2": [-27.51, -28.57, -28.67, -28.8], "r²SCAN+rVV10": [-30.35, -31.41, -31.51, -31.64], "optB88-vdW": [-30.02, -31.08, -31.18, -31.31], "RPBE": [-22.16, -23.22, -23.32, -23.45]}, "agreement": "The functionals agree on the sign at 300 °C, where they differ by up to 8.19 eV, or 29% of its mean size."}, "Al(CH3)3": {"reaction": "Al(CH3)3(g) → 1/4 Al4C3(s) + 9/4 CH4(g)", "electronic energy, and free energy at 200, 300 and 400 °C with each gas at 1 bar, in eV": {"rev-vdW-DF2": [-1.58, -1.92, -1.98, -2.05], "r²SCAN+rVV10": [-1.71, -2.04, -2.11, -2.17], "optB88-vdW": [-1.54, -1.87, -1.94, -2.01], "RPBE": [-1.28, -1.62, -1.69, -1.75]}, "agreement": "The functionals agree on the sign at 300 °C, where they differ by up to 0.42 eV, or 22% of its mean size."}}, "decomposition_in_the_gas": {"method": "Single points in Gaussian bases in our DFT code, on PBE0-D3(BJ) structures, for the single steps that a search with the learned potential OrbMol-v2 found likeliest. Saddles have transition-state theory's rates, and bonds that break without one a ceiling, from rejoining at every collision. The rates are for 10 Pa of the vapour in 100 Pa of N2, and are forward ones alone, so less is lost where the products rejoin. Surfaces, chains and routes of several steps aren't counted, and can be far faster. Against 5 measured rates of silanes' and aluminium alkyls' eliminations at high pressure, the rates were off by a mean factor of 18.1 in ωB97M-V, 19.8 in PBE0-D3(BJ) and 86.0 in r²SCAN-D4. As free-energy barriers, in ωB97M-V, 8 differences between them of over 0.2 eV (0.68 on average) were 29% off, and 100% had the right sign. So ωB97M-V missed our pass mark (tenfold, with differences under 50% off and 85% right in sign). No transition metal's rate was checked, nor the slowing at low pressure. These rates aren't in the simulation.", "Cu(hfac)(cod)": {"fastest_at_400_°C": "Cu(hfac)(cod) → Cu(hfac) + cod", "doubts": ["A cyclic diene can pass its hydrogens to the metal and on to another ligand, or lose them as H2, in several steps, which the total lacks."], "log10 of a ceiling on the calculated channels' forward rate per second at 200, 300 and 400 °C": {"ωB97M-V": [0.4, 3.7, 6.0], "PBE0-D3(BJ)": [-0.7, 2.9, 5.3], "r²SCAN-D4": [-4.5, -0.3, 2.7], "ωB97M(2)": [-2.8, 1.1, 3.8]}}, "Al(CH3)3": {"fastest_at_400_°C": "Al(CH3)3 → Al(CH3)2 + CH3", "log10 of a ceiling on the calculated channels' forward rate per second at 200, 300 and 400 °C": {"ωB97M-V": [-21.6, -14.8, -9.9], "PBE0-D3(BJ)": [-18.9, -12.6, -8.1], "r²SCAN-D4": [-17.6, -11.4, -7.1], "ωB97M(2)": [-21.1, -14.3, -9.6], "CCSD(T)": [-20.3, -13.7, -9.0]}}}}, "simulated_growth": {"about": "Simulated every 25 °C. Growth is the metal's atoms a nm² in the last cycle, and counts from 0.15. It's unlimited, as in chemical vapour deposition, if it's over 30 or if a dose of the precursor by itself still deposits over a quarter as much after 200 to 1,900 s of it, on the shared steps, which lack any traps or routes that this cycle's add. That deposit may then still be changing, by tenfold or more. What one reactant deposits otherwise is named at about that share, and etching is a net loss of the metal. Such rates assume an endless supply of gas. Self-limited growth needn't be saturated, since the cycle may clear the residues that stop a reactant by itself. A window is where growth is self-limited, the metal's share of the deposit is within 9 at.% of the film's, the precursor doesn't go on depositing with its residues, and no foreign solid is named. One is named only if it's favoured at the end of every dose (in unlimited growth, of the precursor's), among the elements and the incomplete set of compounds, nearly all binary, that were calculated. The face also has to hold over one atom a nm² of each of its foreign elements, even if only in whole ligands, so a solid may be favoured within a window too. Of several, the one that gains most for each of its atoms is named, though another may be more stable. All four functionals put every checked deposition from a halide, a carbonyl or RuO4 too far uphill, by about half of its enthalpy's mean size, so a lack of growth, or etching, may be false even where they agree.", "doubt": "As the precursor lands, a ligand already lets go of much of its hold on the metal, so its binding includes that, and its first barriers aren't those of the whole molecule. Whether a search finds such a form is partly chance, and can make similar precursors' binding differ by over 2 eV. The precursor's carbon has no sink in the model's main runs, so any that stays shuts the face, and limits the growth by assumption. A lack of deposition by the precursor alone, or a window's upper end, is therefore no sign that it's stable. In the other limit, if its carbon can also become graphite with no barrier, which may be too easy, the precursor alone still stops up to 650 °C in rev-vdW-DF2. Other residues, or fragments that don't reach bare C, can still shut the face, so that is no sign of stability either. Near or below the simulated amounts of F*, DFT's layers rebuild the face or react, so their saturation is unsure, and a real face may go on reacting.", "rev-vdW-DF2": {"outcomes": {"50 to 325 °C": "no growth of CuAl, with solid Al2O3 favoured", "350 °C": "no growth of CuAl, with solid Al2O3 favoured; the co-reactant by itself, from the clean face, goes on depositing its own metal", "375 °C": "the cycles deposit an excess of the co-reactant's metal, with solid Al2O3 favoured; the co-reactant by itself, from the clean face, goes on depositing its own metal", "400 to 650 °C": "the cycles deposit an excess of the co-reactant's metal, with solid C favoured; the co-reactant by itself, from the clean face, goes on depositing its own metal"}, "°C": [100, 150, 200, 250, 300, 350, 400], "Cu in a cycle": [0, 0, 0, 0, 0, 0, 0], "Al in a cycle": [0, 0, 0, 0, 0.024, 0.36, 3.6], "Cu from the precursor alone, with no sink for its carbon": [0, 0, 0, 0, 0, 0, 0], "Cu from the precursor alone, if its residues can form solids, and its carbon graphite, with no barrier": [0, 0, 0, 0, 0, 0, 0], "atoms from Al(CH3)3 alone, in one dose after a long exposure of the clean face": [0, 0, 0, 0, 0.026, 0.36, 3.6], "still_changing_in_the_last_cycle": "300 to 325 and 550 to 650 °C", "C left in broken ligands by its first dose": [5.7, 5.7, 5.7, 5.6, 5.4, 5.2, 5.2], "at_350_°C_where_the_cycles_give_no_growth": {"left_on_each_nm2": {"Al*": 8.4, "F*": 6.4, "O*": 1.1, "CCCHC(C)O*": 1.1}, "most_limiting_step": "The face is still slowly filling with C, F and O, of which the doses remove less than they bring."}}, "r²SCAN+rVV10": {"outcomes": {"50 to 200 °C": "no growth of CuAl, with solid Al2O3 favoured", "225 to 250 °C": "no growth of CuAl, with solid C favoured", "275 °C": "no growth of CuAl, with solid C favoured; the co-reactant by itself, from the clean face, goes on depositing its own metal", "300 °C": "no growth of CuAl, with solid Al2O3 favoured; the co-reactant by itself, from the clean face, goes on depositing its own metal", "325 to 375 °C": "the cycles deposit an excess of the co-reactant's metal, with solid Al2O3 favoured; the co-reactant by itself, from the clean face, goes on depositing its own metal", "400 to 650 °C": "the cycles deposit an excess of the co-reactant's metal, with solid C favoured; the co-reactant by itself, from the clean face, goes on depositing its own metal"}, "°C": [100, 150, 200, 250, 300, 350, 400], "Cu in a cycle": [0, 0, 0, 0, 0, 0, 0], "Al in a cycle": [0, 0, 0, 0, 0.77, 8.7, 69], "Cu from the precursor alone, with no sink for its carbon": [0.019, 0, 0, 0, 0, 0, 0], "Cu from the precursor alone, if its residues can form solids, and its carbon graphite, with no barrier": [0.019, 0, 0, 0, 0, 0, 0], "atoms from Al(CH3)3 alone, in one dose after a long exposure of the clean face": [0, 0, 0, 0.043, 0.79, 8.8, 69], "still_changing_in_the_last_cycle": "575 to 650 °C", "C left in broken ligands by its first dose": [4.3, 6.0, 6.3, 6.1, 5.8, 5.8, 5.7], "at_300_°C_where_the_cycles_give_no_growth": {"left_on_each_nm2": {"Al*": 8.1, "F*": 7.0, "O*": 1.2, "CCCHC(C)O*": 1.1}, "most_limiting_step": "None was confirmed. Making CH3* → CH3(g) ten times faster both ways raises the growth a few cycles later from 3.2e-07 to 4.9e-07, the most of 7 tried that pile up no residue, but that gain fades. Over the last 20 of 200 more cycles the mean growth is 1.4e-08 with that haste, and 1.4e-08 without. No other step was followed so long."}}, "optB88-vdW": {"outcomes": {"50 to 325 °C": "no growth of CuAl, with solid Al2O3 favoured", "350 to 375 °C": "no growth of CuAl, with solid Al2O3 favoured; the co-reactant by itself, from the clean face, goes on depositing its own metal", "400 to 450 °C": "the cycles deposit an excess of the co-reactant's metal, with solid Al2O3 favoured; the co-reactant by itself, from the clean face, goes on depositing its own metal", "475 to 650 °C": "the cycles deposit an excess of the co-reactant's metal, with solid C favoured; the co-reactant by itself, from the clean face, goes on depositing its own metal"}, "°C": [100, 150, 200, 250, 300, 350, 400], "Cu in a cycle": [0, 0, 0, 0, 0, 0, 0], "Al in a cycle": [0, 0, 0, 0, 0.016, 0.28, 3.1], "Cu from the precursor alone, with no sink for its carbon": [0, 0, 0, 0, 0, 0, 0], "Cu from the precursor alone, if its residues can form solids, and its carbon graphite, with no barrier": [0, 0, 0, 0, 0, 0, 0], "atoms from Al(CH3)3 alone, in one dose after a long exposure of the clean face": [0, 0, 0, 0, 0, 0.28, 2.8], "still_changing_in_the_last_cycle": "300 to 325 and 600 to 650 °C", "C left in broken ligands by its first dose": [6.7, 6.0, 5.7, 5.7, 5.7, 5.6, 5.6], "at_375_°C_where_the_cycles_give_no_growth": {"left_on_each_nm2": {"Al*": 11, "F*": 6.9, "O*": 1.3, "CCCHC(C)O*": 1.1}, "most_limiting_step": "The face is still slowly filling with C, of which the doses remove less than they bring."}}, "RPBE": {"outcomes": {"50 to 275 °C": "no growth of CuAl, with solid Al2O3 favoured", "300 °C": "no growth of CuAl, with solid Al2O3 favoured; the co-reactant by itself, from the clean face, goes on depositing its own metal", "325 to 400 °C": "the cycles deposit an excess of the co-reactant's metal, with solid Al2O3 favoured; the co-reactant by itself, from the clean face, goes on depositing its own metal", "425 to 650 °C": "the cycles deposit an excess of the co-reactant's metal, with solid C favoured; the co-reactant by itself, from the clean face, goes on depositing its own metal"}, "°C": [100, 150, 200, 250, 300, 350, 400], "Cu in a cycle": [0, 0, 0, 0, 0, 0, 0], "Al in a cycle": [0, 0, 0, 0.013, 0.28, 3.1, 18], "Cu from the precursor alone, with no sink for its carbon": [0, 0, 0, 0, 0, 0, 0], "Cu from the precursor alone, if its residues can form solids, and its carbon graphite, with no barrier": [0, 0, 0, 0, 0, 0, 0], "atoms from Al(CH3)3 alone, in one dose after a long exposure of the clean face": [0, 0, 0, 0.014, 0.28, 3.4, 28], "still_changing_in_the_last_cycle": "275, 425 to 450 and 625 to 650 °C", "C left in broken ligands by its first dose": [3.9, 3.7, 3.5, 3.4, 3.3, 3.1, 3.0], "at_300_°C_where_the_cycles_give_no_growth": {"left_on_each_nm2": {"Al*": 6.4, "F*": 5.4, "O*": 0.92, "CCCHC(C)O*": 0.89}, "most_limiting_step": "The face is still slowly filling with C, F and O, of which the doses remove less than they bring."}}, "rev-vdW-DF2, if every adsorbate crowds every other": {"50 to 325 °C": "no growth of CuAl, with solid Al2O3 favoured", "350 to 625 °C": "no growth of CuAl, with solid Al2O3 favoured; the co-reactant by itself, from the clean face, goes on depositing its own metal", "650 °C": "no growth of CuAl, with solid C favoured; the co-reactant by itself, from the clean face, goes on depositing its own metal"}}, "one_simulated_cycle": {"about": "Cycle 100 of rev-vdW-DF2's simulation at 400 °C, on each nm². Only the largest amounts are given.", "doses": [{"dose": "Cu(hfac)(cod)", "gases_given_off_less_taken_up": {}, "left_after_its_purge": {"Al*": 8.4, "F*": 5.7, "O*": 2.0, "CCCCC*": 1.0}, "change_in_solids": {}}, {"dose": "Al(CH3)3", "gases_given_off_less_taken_up": {"CH3(g)": 11, "Al(CH3)3(g)": -3.6}, "left_after_its_purge": {"Al*": 8.4, "F*": 5.7, "O*": 2.0, "CCCCC*": 1.0}, "change_in_solids": {"Al(s)": 3.6}}]}, "simulated_window_up_to_400_°C": {"rev-vdW-DF2": "none", "r²SCAN+rVV10": "none", "optB88-vdW": "none", "RPBE": "none", "agreement": "No functional has one.", "rev-vdW-DF2, if every adsorbate crowds every other": "none"}}